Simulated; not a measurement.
{"material": "amorphous Sb₂₈Si₂₀Te₃₀Se₂₂", "nominal_atomic_percent": {"Sb": 28.0, "Se": 22.0, "Si": 20.0, "Te": 30.0}, "how_its_cells_were_made": "A learned potential (a NEP) cooled 6 melts of about 100 atoms (starting temperature 1200 K) at 0.7 K/ps, under 0.3 GPa, and another, PET-MAD, annealed them. VASP, in r²SCAN+rVV10 without spin, then relaxed each glass's atoms and volume at 0 K. The melts were cooled under a load, which was chosen to bring six trial glasses near their measured densities. So fast a quench leaves more disorder than a real glass has, and the composition may really crystallise or unmix.", "cell": "Number 1 of 6. One cell's values scatter about the glass's.", "atoms_in_the_cell": {"Sb": 28, "Se": 22, "Si": 20, "Te": 30}, "structure": {"method": "A learned potential's quench, last relaxed in r²SCAN+rVV10 by our DFT code.", "cubic_cell_side_angstrom": 14.869, "positions_angstrom": {"Sb": [[4.57, 3.86, 9.43], [6.46, 12.5, 4.32], [4.79, 11.38, 6.51], [8.08, 9.76, 5.28], [6.7, 5.73, 7.04], [9.36, 7.88, 9.31], [9.09, 3.55, 9.76], [7.28, 5.8, 9.86], [4.21, 12.15, 11.24], [6.17, 12.0, 0.18], [14.14, 10.74, 4.5], [8.06, 0.69, 0.38], [12.54, 9.97, 2.26], [2.41, 12.07, 13.5], [5.39, 5.97, 13.08], [10.25, 3.86, 5.33], [7.19, 13.7, 8.74], [5.67, 3.1, 13.31], [8.49, 12.97, 1.55], [4.17, 1.7, 11.29], [1.47, 2.61, 11.94], [10.45, 1.16, 4.21], [5.65, 0.26, 5.17], [12.09, 9.74, 12.41], [2.63, 6.65, 13.78], [6.97, 12.24, 12.21], [1.97, 4.92, 10.18], [5.11, 9.0, 2.75]], "Se": [[7.0, 9.6, 11.91], [12.82, 5.13, 2.07], [1.1, 5.11, 4.33], [3.7, 8.16, 10.51], [4.9, 4.72, 3.92], [1.77, 3.58, 14.38], [12.68, 2.6, 10.71], [10.1, 8.0, 12.16], [3.08, 6.75, 6.73], [14.71, 7.89, 10.14], [13.37, 12.43, 13.5], [10.3, 12.54, 9.95], [14.22, 8.4, 0.79], [13.84, 12.39, 9.78], [11.97, 0.27, 7.82], [2.54, 6.45, 1.5], [0.9, 10.37, 12.12], [10.56, 7.25, 0.44], [14.12, 7.23, 6.48], [13.97, 0.85, 0.18], [1.41, 14.32, 12.38], [5.63, 8.87, 5.38]], "Si": [[3.87, 3.09, 0.34], [4.72, 9.72, 11.91], [12.02, 11.0, 10.06], [4.4, 1.17, 1.66], [11.16, 5.96, 11.86], [4.29, 5.02, 1.68], [12.52, 0.47, 11.56], [1.24, 7.19, 5.39], [1.68, 9.3, 10.28], [13.44, 1.77, 8.7], [12.11, 14.63, 1.06], [14.34, 8.84, 8.08], [1.28, 3.25, 8.32], [11.33, 13.25, 14.19], [12.8, 6.71, 0.37], [14.16, 14.53, 13.09], [12.14, 13.9, 9.74], [3.12, 4.95, 5.34], [10.91, 6.33, 2.5], [12.92, 13.84, 3.11]], "Te": [[3.04, 0.48, 3.61], [3.94, 9.21, 14.29], [7.86, 3.14, 6.65], [7.35, 1.41, 10.36], [9.05, 7.17, 6.44], [1.72, 9.15, 3.97], [9.44, 4.29, 12.57], [10.03, 11.15, 14.16], [13.92, 3.7, 7.19], [0.92, 0.81, 8.98], [1.56, 10.27, 7.92], [4.15, 11.7, 2.82], [10.54, 1.81, 1.39], [10.3, 0.21, 12.74], [4.52, 14.14, 7.78], [11.99, 9.77, 7.84], [8.47, 14.26, 6.32], [6.43, 6.05, 0.8], [11.53, 6.01, 9.35], [6.88, 10.58, 8.2], [13.42, 5.73, 12.98], [11.37, 12.33, 4.3], [0.26, 12.7, 2.71], [3.28, 2.82, 6.75], [11.32, 8.19, 4.12], [6.7, 1.84, 2.62], [13.25, 1.18, 4.32], [4.79, 14.47, 14.54], [7.86, 9.38, 2.34], [8.93, 4.92, 3.09]]}}, "density": {"method": "The volume that VASP's r²SCAN+rVV10 gave after the learned potential's quench.", "known_error": "It was about 4% under the measured density in 32 chalcogenide glasses and films.", "g_per_cm3": 4.82}, "thermal_conductivity": {"method": "Calculated by the harmonic theory of Allen and Feldman, in r²SCAN+rVV10 without spin, by our plane-wave PAW DFT code. That relaxed the cell's atoms again at its volume, to 0.003 eV/Å, and found its force constants by perturbation theory, at 300 eV and Γ. They were interpolated to 4×4×4 wavevectors. The long-ranged forces of the Born charges are left out in this cell, where the filled and empty levels at that k-point, which may be a defect's, lie within 0.5 eV, and the levels there are smeared by 0.05 eV. A mode's diffusivity sums its couplings to the others by the heat flux, and we gave that sum's delta function a Gaussian's standard deviation of 0.36 meV, which is four spacings of the lower half of the modes. The modes have Bose–Einstein statistics, and the structure is frozen at every temperature. Anharmonicity, the long free paths of sound waves, any electrons' heat and a film's interfaces are left out.", "known_error": "It usually reads low, and it failed its check on changes. For about 35 chalcogenide glasses and films at room temperature, it gave a median of about 0.75 of the measured value, and 0.6 to 1.15 for eight in ten. Most bulk selenides read about 0.7, as did Ge₂Sb₂Te₅, the best-measured film, while one laboratory's films and two Te-rich glasses mostly read high. It followed the changes among bulk Ge–Ga–Se glasses, but among like tellurides it did worse than assuming none. Other temperatures are unchecked, and many such glasses soften or crystallise below 600 K.", "at_300_k_w_per_m_k": 0.126, "along_x_y_and_z_at_300_k_w_per_m_k": [0.0992, 0.141, 0.138], "by_temperature_w_per_m_k": {"100 K": 0.118, "150 K": 0.122, "200 K": 0.124, "250 K": 0.125, "300 K": 0.126, "400 K": 0.127, "500 K": 0.127, "600 K": 0.127}}, "run_times": ["r²SCAN+rVV10 relaxation, perturbation theory and Allen–Feldman sums in our DFT code (100 atoms): 928 s on 16 vCPUs (AMD EPYC)."]}